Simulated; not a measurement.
{"formula": "CsTh2(PO4)3", "space_group": "C2/c", "property": "band gap", "method": {"name": "HSE06, without phonons or spin–orbit coupling, but for the values that name the coupling", "program": "dft"}, "notes": ["HSE06's band edges were sought on its k-mesh, at points where the ground state's bands lie at or near their edges, and where its own levels pointed to a narrower gap. So a place that symmetry doesn't fix is usually taken from those bands, and is only rough.", "The change that spin–orbit coupling makes to the gap is from HSE06 made self-consistent with it.", "Coordinates of k are in the reciprocal axes of the conventional cell."], "values": {"band_gap_eV": 6.9, "gap_type": "indirect", "valence_top_at": "Γ", "conduction_bottom_at": "near k = (1, 0.2, 0)", "least_direct_gap_eV": 6.93, "least_direct_gap_at": "Γ", "band_gap_with_spin_orbit_eV": 6.94, "gap_type_with_spin_orbit": "indirect, but nearly direct", "least_direct_gap_with_spin_orbit_eV": 6.95}, "structure": {"cell": {"a": 17.996, "b": 6.992, "c": 8.189, "beta": 103.22}, "sites": [["Cs", "4e", 0, 0.0879, 0.25], ["Th", "8f", 0.155, 0.4065, 0.0318], ["P", "4e", 0, 0.5889, 0.25], ["P", "8f", 0.1929, 0.0918, 0.6791], ["O", "8f", 0.0275, 0.2937, 0.9108], ["O", "8f", 0.0718, 0.4694, 0.2428], ["O", "8f", 0.1473, 0.0931, 0.1445], ["O", "8f", 0.156, 0.2563, 0.5681], ["O", "8f", 0.2044, 0.1521, 0.8671], ["O", "8f", 0.2229, 0.4466, 0.3304]], "relaxed_in": "r²SCAN", "starting_structure": "a calculated one from the Materials Project"}, "ground_state": {"method": "r²SCAN", "program": "dft", "energy_above_hull_meV_per_atom": 0, "band_gap_eV": 5.24, "band_gap_with_spin_orbit_eV": 5.23, "magnetic_order": "none"}, "notes_on_the_results": {"on_the_method": {"known_error": "In our tests on 19 crystals other than halides to which it gave over 6 eV, HSE06 missed the measured gap, mostly an edge of absorption, by 0.65 eV on average, and was usually too narrow."}}, "run_times": {"this_property": ["HSE06 single point with band energies, 2 runs (36 atoms): 40 s (9 k-points, bands at 2 k-points) and 61 s (15 k-points, bands at 8 k-points) on 16 vCPUs (AMD EPYC).", "HSE06+SOC single point with band energies (36 atoms, 9 k-points, bands at 2 k-points): 2.6 min on 32 vCPUs (AMD EPYC).", "Together these used 1.8 vCPU-hours."]}}